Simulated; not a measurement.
{"formula": "Cu2ZnSnS4", "space_group": "P-42m", "property": "Pockels effect", "method": {"name": "r²SCAN perturbation theory for χ⁽²⁾, the Raman tensors, the Born charges and the vibrations at Γ, in a clamped cell at 0 K and at low optical frequency", "program": "The DFT code, with our own scripts for combining those by Veithen, Gonze and Ghosez's formula", "known_error": "The error of these figures isn't known, since our tests against measurement counted no such run."}, "notes": ["Copper's filled 3d levels lie too high in r²SCAN, which often makes the gap far too narrow, so the electrons' response may be several times too large.", "The values leave out spin–orbit coupling.", "The remaining notes are on the crystal's structure and ground state.", "r²SCAN puts Cu's and Ag's filled d levels too high, so such a compound's gap is typically 0.6 to 1.1 eV too narrow, and can close."], "caution": "Some of these results are doubtful; see the notes after them.", "structure": {"cell": {"a": 5.405, "c": 5.426}, "sites": [["Cu", "2e", 0.5, 0, 0], ["Zn", "1b", 0.5, 0.5, 0.5], ["Sn", "1c", 0, 0, 0.5], ["S", "4n", 0.2578, 0.2578, 0.2345]], "relaxed_in": "r²SCAN", "starting_structure": "a calculated one from the Open Quantum Materials Database"}, "values": {"largest_r_pm_per_V": null, "largest_n3r_pm_per_V": null, "largest_n3r_over_the_permittivity_along_the_field_pm_per_V": null}, "ground_state": {"method": "r²SCAN", "program": "dft", "energy_above_hull_meV_per_atom": 6, "magnetic_order": "none"}, "notes_on_the_results": {"notes": ["This run failed a check, so its figures are only in these notes, as calculated, and aren't given as values. In r²SCAN the gap is only 0.19 eV, under our limit of 0.3 eV, below which a response of third order may be far off. In r²SCAN the least direct gap is only 0.28 eV, under our limit of 0.7 eV, below which a response of third order depends strongly on the gap, and may not be converged. In r²SCAN the least direct gap is only 0.28 eV, under our limit of 0.3 eV, below which the response to a field may not be converged.", "The electrons' response keeps r²SCAN's own gap, which is about 0.3 eV on its k-mesh, though a mesh can miss the band edges. The cell is clamped, as above its acoustic resonances, so the part that a piezoelectric strain adds is left out.", "r in pm/V, with its electrons' and its ions' parts in brackets, and x, y and z along a, b and c: r₄₁ = +3.54 (+2.21, +1.34), r₆₃ = +2.81 (+2.35, +0.46), and symmetry gives the rest.", "The largest coefficient for any polarisation of the light and direction of the field is 3.86 pm/V, for light polarised at θ = 50° from z and φ = 45° from x, and a field at θ = 64° from z and φ = 45° from x. The clamped permittivity along that field is 12.5.", "Of that coefficient, taken as positive, the electrons give +2.56 pm/V and the ions +1.30. The ions' largest parts come from the vibrations at 233 cm⁻¹ (+3.07 pm/V, with its kinetic energy 72% on S and 21% on Cu) and 324 cm⁻¹ (−1.31 pm/V, with 80% on S and 20% on Sn).", "The electrons' refractive index n at low frequency is 3.095 for light polarised across c and 3.195 along it. A field E changes the refractive index n by −n³rE/2.", "The product n³r reaches 119 pm/V, for about the same light and field as r.", "The ratio of n³r to the clamped permittivity along the field reaches 9.51 pm/V, for about the same light and field as r."]}, "run_times": {"this_property": ["r²SCAN DFPT Raman tensors and χ⁽²⁾ with their ground state (8 atoms, 5×5×5 k-mesh, 10×10×10 k-mesh for the density and further k-points of its own for the field's response): 7.0 min on 16 vCPUs (AMD EPYC).", "r²SCAN DFPT Γ-point phonons, permittivity and Born charges with their ground state (8 atoms, 250 k-points, further k-points of its own for the field's response): 58 s on 16 vCPUs (AMD EPYC).", "Together these used 2.1 vCPU-hours."]}}